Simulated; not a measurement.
{"material": "amorphous SiO₂/largely crystalline HfO₂ with an oxide layer of 50% Dy and 50% V", "family": "dipole layers between amorphous silica and largely crystalline hafnia", "design": {"dopant": "Dy", "codopant": "V", "share": 50}, "added_cations_1e14_per_cm2": {"Dy": 3.63, "V": 3.63}, "method": "Learned potentials made this structure. NEP89 quenched the two films, and PET-MAD relaxed them, and then, with every mass set to 25 u, melted the middle of the stack at 5000 K, held it at 3200 K for 4.5 ps, cooled it to 1400 K in 9 ps and then to 100 K, and relaxed it. r²SCAN in our DFT code at 500 eV (PAW, Γ point, dipole correction) then relaxed it for up to 12 steps, towards 0.12 eV/Å. Atoms tagged 0 stayed where the potentials put them, and those tagged 2 moved as one body. The undoped stacks' and crystalline oxides' values were calculated beforehand in our DFT code, with the same PAW files. A threshold shift is the vacuum step of a blank, which is the same stack with a layer of HfO₂, less this stack's. The learned potential is poor for open 4f shells, so it melted Y in place of Dy, and only the DFT relaxation tells the two apart. There Dy is trivalent, with its 4f electrons held in the core, so their levels are left out of the gap.", "check_against_measurements": "This method missed its check: for six elements, differences between mean shifts were 0.32 V off, where 0.25 was allowed and predicting no change gives 0.44. That supports a large change's direction, and not its size. The other quantities are unchecked. Measured with Dy alone, in other stacks: about −0.25 V from a 1 nm cap, of which an unknown share reached the interface (Van Elshocht et al., Journal of Vacuum Science and Technology B 27, 209, 2009). No measured shift was compared for V.", "limits": "There is no silicon channel, gate metal or fixed charge, and the layer was put at the interface by hand. The potentials have no explicit long-range electrostatics. PET-MAD's energies favour large dipoles more than r²SCAN's do, so it probably exaggerates differences between layers. The slab's free faces can set its gap. The melt's height is fixed by an assumed volume for each oxide, which the added thickness mostly repeats.", "note": "This is one small glass. Its step scatters from glass to glass by 0.6 to 1.2 V, depending on the layer, so only the mean of many is a prediction. A state's shares are as our DFT code divides it among the atoms, and another division would give other shares.", "caution": "Some of these results are doubtful; see the notes after them.", "zero_of_the_shifts": "The blank only adds HfO₂ to HfO₂, which should shift nothing, yet its vacuum step lies 0.26 ± 0.05 V from that of the stack with no layer, for an unknown cause. So the zero of these shifts is unsure by about that much, and those from the blank were mostly more negative than the measured ones.", "threshold_shift_of_all_cells_V": {"mean": -0.297, "standard_error": 0.083, "cells": 126, "mean_from_the_stack_with_no_layer": -0.037}, "r2SCAN": {"vacuum_step_hafnia_less_silica_eV": -1.342, "slab_gap_eV": 2.304, "highest_filled_state_shares": {"O": 0.95, "Si": 0.0, "Hf": 0.05, "V": 0.0, "Dy": 0.0}, "lowest_empty_state_shares": {"O": 0.29, "Si": 0.02, "Hf": 0.0, "V": 0.69, "Dy": 0.0}, "threshold_shift_V": -0.081, "largest_force_left_eV_per_angstrom": 0.098, "dopants": {"Dy": {"effective_coordination_number": 5.46, "oxygen_bond_angstrom": 2.285, "share_of_its_oxygens_on_Si": 0.35, "share_of_its_oxygens_on_Hf": 0.65}, "V": {"effective_coordination_number": 3.94, "oxygen_bond_angstrom": 1.718, "share_of_its_oxygens_on_Si": 0.41, "share_of_its_oxygens_on_Hf": 0.53}}, "Si_O_Si_bridges": 40, "oxygens_on_one_Si": 16, "O_O_bonds": 0}, "structure_from_the_learned_potentials": {"cell_angstrom": [10.5, 10.5, 30.0], "elements": "O O Si O O O O O O Si Si O Si Si Si O O O Si O O O Si O O O Si Si O O Si O O O Si O Si O O Si O O O O O Si O Si O Si Si O O Si Si Si O O O O O Si O O O O Si Si O O O O Hf Hf O Hf O O Hf O Hf O O Hf Hf O Hf O Hf O O O O O O Hf O O O O O Hf O Hf O O Hf Hf O O Hf O O O O O O O O O Hf O O O O Hf O O Hf Hf Hf O O Hf O Hf Hf O O O O O Hf O V Dy V O O O O Dy O O O O Dy V O V O O O O O Dy O O", "tags": "100001000111110101000100000111101001000111011101100111001001000100101010111212121111222121222211111122111121212122212122121122121111222222221122111111111111111111111111", "positions_angstrom": [[5.345, 4.285, 10.388], [2.27, 1.735, 8.586], [4.449, 5.534, 6.389], [8.019, 7.15, 5.396], [8.524, 3.012, 6.621], [8.63, 5.294, 10.729], [5.318, 6.712, 5.648], [0.569, 9.319, 8.836], [6.514, 10.289, 7.886], [2.771, 0.75, 9.818], [4.302, 5.267, 11.241], [5.8, 8.755, 9.925], [0.844, 0.242, 12.308], [4.896, 8.196, 18.163], [6.81, 8.898, 8.704], [6.27, 9.251, 14.852], [5.598, 1.404, 6.023], [8.334, 9.034, 9.32], [6.651, 0.181, 6.288], [6.735, 7.722, 7.594], [9.37, 0.597, 8.04], [5.284, 8.95, 12.494], [8.494, 4.187, 7.733], [1.124, 5.967, 8.512], [9.398, 8.479, 7.087], [2.342, 7.92, 7.365], [1.857, 1.486, 6.998], [9.578, 4.012, 10.352], [3.988, 1.336, 10.642], [4.195, 2.1, 13.789], [8.663, 1.838, 12.49], [7.057, 4.287, 8.434], [4.348, 4.574, 12.671], [2.818, 5.676, 6.295], [5.484, 4.293, 8.778], [1.766, 0.909, 13.446], [4.62, 2.615, 6.521], [8.17, 0.663, 5.852], [8.886, 5.684, 7.317], [5.83, 7.992, 11.333], [9.509, 6.688, 12.772], [3.829, 10.062, 14.308], [1.88, 10.378, 6.767], [4.777, 6.781, 11.25], [0.605, 4.433, 10.65], [1.479, 5.641, 10.065], [4.791, 5.529, 7.984], [3.15, 1.038, 14.306], [7.314, 7.428, 11.602], [1.972, 9.331, 8.0], [1.638, 6.504, 7.045], [9.799, 0.676, 12.476], [0.718, 9.106, 12.587], [8.105, 6.085, 12.074], [9.27, 1.555, 6.717], [6.573, 7.714, 5.974], [2.994, 5.19, 10.312], [0.367, 1.914, 6.44], [4.869, 4.063, 5.789], [7.142, 1.47, 12.251], [4.868, 2.918, 8.123], [9.285, 6.987, 6.435], [3.149, 9.836, 8.992], [9.164, 2.822, 11.309], [9.59, 3.572, 8.761], [6.321, 9.27, 5.502], [4.877, 8.89, 14.06], [9.541, 9.507, 8.343], [1.5, 0.498, 10.856], [3.066, 2.214, 6.201], [7.149, 5.22, 13.016], [0.346, 6.641, 6.043], [5.024, 5.227, 20.05], [8.508, 7.016, 20.182], [3.08, 5.027, 16.091], [3.134, 0.711, 23.067], [5.585, 5.202, 18.098], [8.384, 9.803, 22.588], [5.121, 9.016, 20.728], [6.632, 7.398, 24.601], [8.637, 3.745, 20.573], [8.775, 2.577, 13.975], [8.511, 4.457, 18.71], [2.825, 3.257, 17.203], [10.133, 5.959, 23.078], [3.13, 4.585, 24.552], [8.387, 3.294, 24.174], [8.818, 8.709, 16.098], [4.885, 8.546, 24.172], [8.302, 1.93, 19.824], [1.385, 7.075, 22.786], [4.882, 1.83, 22.781], [4.884, 7.077, 22.783], [3.132, 9.835, 24.535], [4.845, 2.503, 17.537], [8.366, 10.332, 20.366], [6.863, 5.758, 20.892], [3.002, 0.689, 20.924], [6.355, 8.315, 17.454], [10.265, 0.462, 20.937], [10.132, 7.397, 24.601], [3.134, 5.958, 23.078], [0.188, 0.406, 16.657], [1.578, 4.637, 20.339], [2.139, 9.24, 16.036], [8.373, 2.476, 16.875], [6.633, 5.961, 23.075], [10.232, 5.407, 17.522], [10.138, 2.145, 24.594], [0.643, 7.002, 16.634], [8.384, 8.549, 24.173], [3.116, 8.56, 20.861], [8.389, 4.553, 22.595], [1.388, 1.829, 22.776], [1.379, 9.801, 22.588], [3.13, 3.727, 19.252], [6.636, 9.841, 24.544], [2.674, 1.478, 15.832], [4.889, 9.802, 22.589], [10.138, 4.587, 24.552], [1.632, 9.743, 20.512], [3.134, 2.141, 24.601], [6.322, 0.391, 20.876], [0.793, 3.578, 17.39], [4.879, 4.551, 22.595], [4.883, 3.294, 24.176], [1.569, 6.874, 13.856], [6.634, 4.588, 24.546], [9.991, 8.735, 17.849], [2.52, 7.007, 15.853], [6.537, 3.554, 17.885], [1.051, 5.804, 18.934], [8.382, 7.078, 22.784], [10.136, 0.71, 23.068], [6.634, 2.148, 24.597], [1.384, 8.545, 24.172], [6.634, 0.712, 23.069], [3.136, 7.395, 24.604], [10.133, 9.839, 24.543], [8.385, 1.829, 22.781], [9.866, 5.711, 20.99], [3.225, 5.67, 20.987], [1.386, 3.294, 24.174], [1.384, 4.55, 22.593], [1.795, 0.114, 16.941], [10.09, 1.859, 18.422], [7.21, 8.238, 15.936], [6.647, 3.899, 15.673], [5.953, 3.345, 19.876], [1.311, 9.487, 18.484], [7.186, 8.531, 20.483], [4.441, 1.621, 19.564], [0.045, 3.25, 20.243], [8.883, 10.299, 18.429], [5.054, 7.297, 19.528], [9.285, 4.725, 15.734], [5.473, 5.383, 14.455], [8.312, 3.401, 15.441], [9.855, 8.545, 20.071], [0.599, 7.397, 12.621], [3.738, 7.607, 17.272], [8.965, 6.977, 18.226], [2.275, 1.372, 18.249], [7.049, 6.708, 15.359], [4.293, 7.421, 14.521], [5.222, 2.371, 11.973], [4.709, 9.716, 18.847], [1.189, 6.932, 11.04]]}, "structure_after_r2SCAN": {"cell_angstrom": [10.5, 10.5, 30.0], "elements": "O O Si O O O O O O Si Si O Si Si Si O O O Si O O O Si O O O Si Si O O Si O O O Si O Si O O Si O O O O O Si O Si O Si Si O O Si Si Si O O O O O Si O O O O Si Si O O O O Hf Hf O Hf O O Hf O Hf O O Hf Hf O Hf O Hf O O O O O O Hf O O O O O Hf O Hf O O Hf Hf O O Hf O O O O O O O O O Hf O O O O Hf O O Hf Hf Hf O O Hf O Hf Hf O O O O O Hf O V Dy V O O O O Dy O O O O Dy V O V O O O O O Dy O O", "tags": "100001000111110101000100000111101001000111011101100111001001000100101010111212121111222121222211111122111121212122212122121122121111222222221122111111111111111111111111", "positions_angstrom": [[5.362, 4.291, 10.383], [2.27, 1.735, 8.586], [4.449, 5.534, 6.389], [8.019, 7.15, 5.396], [8.524, 3.012, 6.621], [8.749, 5.221, 10.74], [5.318, 6.712, 5.648], [0.569, 9.319, 8.836], [6.514, 10.289, 7.886], [2.786, 0.745, 9.808], [4.331, 5.261, 11.261], [5.817, 8.698, 9.932], [0.874, 0.166, 12.273], [5.037, 7.936, 18.079], [6.81, 8.898, 8.704], [6.187, 9.26, 15.012], [5.598, 1.404, 6.023], [8.331, 9.043, 9.317], [6.651, 0.181, 6.288], [6.735, 7.722, 7.594], [9.37, 0.597, 8.04], [5.536, 8.9, 12.548], [8.494, 4.187, 7.733], [1.124, 5.967, 8.512], [9.398, 8.479, 7.087], [2.342, 7.92, 7.365], [1.857, 1.486, 6.998], [9.672, 3.942, 10.348], [4.012, 1.334, 10.614], [4.278, 2.006, 13.718], [8.709, 1.72, 12.395], [7.057, 4.287, 8.434], [4.364, 4.513, 12.662], [2.818, 5.676, 6.295], [5.484, 4.293, 8.778], [1.772, 0.909, 13.385], [4.62, 2.615, 6.521], [8.17, 0.663, 5.852], [8.886, 5.684, 7.317], [5.93, 7.935, 11.34], [9.534, 6.632, 12.811], [3.788, 9.95, 14.106], [1.88, 10.378, 6.767], [4.832, 6.762, 11.349], [0.714, 4.336, 10.599], [1.509, 5.611, 10.048], [4.791, 5.529, 7.984], [3.192, 0.958, 14.186], [7.402, 7.316, 11.512], [1.972, 9.331, 8.0], [1.638, 6.504, 7.045], [9.808, 0.526, 12.397], [0.816, 9.036, 12.608], [8.17, 5.995, 12.058], [9.27, 1.555, 6.717], [6.573, 7.714, 5.974], [3.044, 5.257, 10.303], [0.367, 1.914, 6.44], [4.869, 4.063, 5.789], [7.192, 1.393, 12.105], [4.868, 2.918, 8.123], [9.285, 6.987, 6.435], [3.149, 9.836, 8.992], [9.297, 2.724, 11.278], [9.59, 3.572, 8.761], [6.321, 9.27, 5.502], [4.923, 8.831, 14.044], [9.541, 9.507, 8.343], [1.524, 0.448, 10.83], [3.066, 2.214, 6.201], [7.189, 5.09, 12.936], [0.346, 6.641, 6.043], [5.126, 4.994, 19.947], [8.608, 6.79, 20.033], [3.236, 4.854, 15.964], [3.266, 0.514, 22.938], [5.707, 5.0, 18.001], [8.515, 9.606, 22.459], [5.247, 8.808, 20.619], [6.764, 7.201, 24.473], [8.736, 3.559, 20.462], [8.821, 2.431, 13.891], [8.637, 4.305, 18.613], [2.969, 3.075, 17.091], [10.265, 5.762, 22.949], [3.261, 4.388, 24.423], [8.519, 3.097, 24.046], [8.893, 8.612, 15.996], [5.017, 8.349, 24.043], [8.42, 1.744, 19.687], [1.517, 6.878, 22.657], [5.014, 1.633, 22.652], [5.016, 6.88, 22.655], [3.263, 9.638, 24.406], [4.988, 2.314, 17.406], [8.489, 10.118, 20.23], [6.994, 5.52, 20.768], [3.152, 0.494, 20.8], [6.524, 7.96, 17.408], [10.389, 0.266, 20.788], [10.264, 7.2, 24.472], [3.266, 5.761, 22.949], [0.35, 0.284, 16.543], [1.707, 4.418, 20.217], [2.303, 9.065, 15.979], [8.522, 2.34, 16.772], [6.765, 5.764, 22.946], [10.366, 5.212, 17.43], [10.269, 1.948, 24.466], [0.769, 6.832, 16.552], [8.516, 8.352, 24.044], [3.239, 8.365, 20.738], [8.52, 4.356, 22.466], [1.52, 1.632, 22.647], [1.511, 9.604, 22.459], [3.279, 3.532, 19.139], [6.768, 9.644, 24.415], [2.778, 1.346, 15.738], [5.021, 9.605, 22.46], [10.27, 4.39, 24.424], [1.777, 9.563, 20.393], [3.266, 1.944, 24.473], [6.436, 0.193, 20.726], [0.946, 3.376, 17.324], [5.011, 4.354, 22.467], [5.015, 3.097, 24.048], [1.629, 6.732, 13.789], [6.766, 4.391, 24.417], [10.108, 8.534, 17.732], [2.637, 6.827, 15.764], [6.662, 3.361, 17.778], [1.188, 5.61, 18.833], [8.514, 6.881, 22.655], [10.267, 0.513, 22.94], [6.765, 1.951, 24.469], [1.516, 8.348, 24.044], [6.765, 0.515, 22.941], [3.268, 7.198, 24.475], [10.265, 9.642, 24.414], [8.517, 1.632, 22.653], [9.984, 5.531, 20.862], [3.336, 5.458, 20.873], [1.518, 3.097, 24.045], [1.516, 4.353, 22.464], [1.939, -0.047, 16.851], [10.213, 1.651, 18.349], [7.278, 8.156, 15.851], [6.804, 3.83, 15.599], [6.087, 3.128, 19.758], [1.394, 9.332, 18.384], [7.297, 8.315, 20.371], [4.612, 1.376, 19.416], [0.152, 3.058, 20.144], [9.008, 10.115, 18.298], [5.156, 7.061, 19.46], [9.485, 4.568, 15.597], [5.537, 5.284, 14.414], [8.448, 3.281, 15.352], [9.922, 8.345, 19.93], [0.625, 7.329, 12.621], [3.877, 7.366, 17.186], [9.097, 6.778, 18.08], [2.498, 1.148, 18.161], [7.13, 6.712, 15.075], [4.348, 7.338, 14.436], [5.29, 2.35, 11.914], [4.867, 9.475, 18.711], [1.134, 6.879, 11.019]]}, "notes_on_the_results": {"known_limit": "Where our DFT code holds a lanthanide's 4f shell in the core, it uses pslibrary's PAW files with an added f projector. That projector was set by agreement with VASP, so a repeat in VASP isn't wholly independent. "}, "run_times": ["melt and quench of 2 cells with the learned potential PET-MAD, 64 runs (168 atoms): 2,543 to 5,725 s each on 4 vCPUs (AMD EPYC, Intel Xeon).", "r²SCAN relaxation in our DFT code, 128 runs (168 atoms): 115 to 1,198 s each on 16 vCPUs (AMD EPYC, Intel Xeon).", "HSE06 single point in our DFT code, 4 runs (168 atoms): 693 to 1,513 s each on 16 vCPUs (AMD EPYC, Intel Xeon)."]}